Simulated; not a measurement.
{"formula": "Au2(Se2O5)(SeO3)2", "space_group": "C2/c", "property": "dielectric response", "method": {"name": "r²SCAN perturbation theory, at 0 K", "program": "dft", "known_error": "In our tests against measurements, in r²SCAN, electronic permittivities under 5, in transition metals' compounds, were typically 10% off (4 crystals), and static ones under 20 were 4% off (85, mostly measured at room temperature)."}, "notes": ["The indices and the reflectance, at normal incidence, hold well below the gap and above the vibrations, and the polarisability is by Clausius and Mossotti's relation. A single permittivity is a mean over directions, and the single index and the reflectance follow from the mean electronic permittivity. The principal indices are listed lowest first, and the birefringence is their spread.", "Tensors have x along a and y in the plane of a and b, and a Born tensor is that of the atom at its site's listed position, with a row for each direction of the field. An element's sites are numbered in the structure's order.", "The listed frequencies are harmonic, at Γ and transverse, with each degenerate set given once. Stability away from Γ wasn't calculated.", "The values leave out spin–orbit coupling.", "The remaining notes are on the crystal's structure and ground state.", "In our tests on compounds of Rh, Ir, Pd, Pt or Au with oxygen or a halogen, the gap in r²SCAN was typically 30 to 50% narrower than HSE06's, which may itself be too wide."], "caution": "Some of these results are doubtful; see the notes after them.", "values": {"static_permittivity": 7.34, "electronic_permittivity": 4.3, "ionic_permittivity": 3.04, "refractive_index": 2.07, "principal_refractive_indices": [1.913, 2.019, 2.275], "birefringence": 0.362, "reflectance_below_the_gap": 0.122, "electronic_polarisability_Å3_per_formula_unit": 32.6, "static_permittivity_tensor": [[10.1, 0, -1.67], [0, 5.9, 0], [-1.67, 0, 6.0]], "electronic_permittivity_tensor": [[5.14, 0, -0.22], [0, 4.08, 0], [-0.22, 0, 3.69]], "born_charges_e": [{"site": "Au1", "mean": 2.36, "tensor": [[3.76, -0.04, 0.06], [-0.42, 1.46, 0.42], [0.09, 1.46, 1.87]]}, {"site": "Au2", "mean": 2.45, "tensor": [[3.15, -0.8, -0.83], [-0.85, 2.99, -1.02], [-0.22, -0.32, 1.2]]}, {"site": "Se1", "mean": 2.75, "tensor": [[3.33, 0.3, 0], [-0.09, 1.81, -0.22], [-0.68, -1.28, 3.12]]}, {"site": "Se2", "mean": 3.17, "tensor": [[4.27, 1.09, 0.11], [0.25, 3.24, -1.71], [-0.14, -0.28, 2.0]]}, {"site": "O1", "mean": -1.59, "tensor": [[-3.31, 0, -0.1], [0, -0.81, 0], [1.79, 0, -0.65]]}, {"site": "O2", "mean": -1.5, "tensor": [[-0.69, -0.15, 0.2], [-0.08, -1.08, 0.07], [0.05, -0.44, -2.74]]}, {"site": "O3", "mean": -1.54, "tensor": [[-3.11, -1.39, -1.33], [-0.59, -0.82, -0.23], [-0.22, -0.16, -0.69]]}, {"site": "O4", "mean": -1.4, "tensor": [[-1.76, -0.96, 0.24], [-0.41, -1.34, 0.12], [-0.04, -0.31, -1.1]]}, {"site": "O5", "mean": -1.55, "tensor": [[-1.81, -1.13, 0.8], [-1.4, -1.87, 1.4], [0.17, 0.1, -0.97]]}, {"site": "O6", "mean": -1.54, "tensor": [[-2.02, -1.04, 0.41], [-1.05, -1.76, 0.28], [0.03, -0.03, -0.83]]}], "infrared_active_frequencies_cm-1": [29, 32, 45, 49, 50, 63, 68, 76, 88, 91, 125, 127, 142, 148, 154, 172, 190, 201, 206, 207, 229, 235, 238, 241, 242, 257, 286, 288, 307, 335, 340, 348, 363, 374, 509, 512, 514, 529, 532, 539, 554, 563, 602, 607, 654, 656, 664, 666, 684, 686, 803, 807, 898, 907], "permittivity_that_each_adds": [0.15, 0.0, 0.01, 0.0, 0.35, 0.0, 0.07, 0.07, 0.01, 0.04, 0.01, 0.02, 0.01, 0.09, 0.0, 0.01, 0.01, 0.03, 0.0, 0.02, 0.02, 0.07, 0.02, 0.02, 0.01, 0.29, 0.04, 0.0, 0.0, 0.09, 0.05, 0.05, 0.01, 0.1, 0.22, 0.0, 0.13, 0.04, 0.01, 0.0, 0.03, 0.04, 0.06, 0.0, 0.22, 0.22, 0.25, 0.03, 0.01, 0.06, 0.01, 0.0, 0.02, 0.02], "other_optical_frequencies_cm-1": [36, 55, 69, 86, 97, 105, 106, 113, 115, 133, 134, 172, 175, 189, 196, 231, 244, 249, 265, 276, 316, 318, 330, 343, 361, 451, 451, 491, 492, 499, 500, 544, 551, 556, 570, 697, 699, 703, 718, 755, 759, 815, 816, 899, 910], "highest_polar_longitudinal_frequency_cm-1": 914}, "structure": {"cell": {"a": 20.503, "b": 4.189, "c": 13.412, "beta": 115.25}, "sites": [["Au", "4a", 0, 0, 0], ["Au", "4c", 0.25, 0.25, 0], ["Se", "8f", 0.0757, 0.2509, 0.2486], ["Se", "8f", 0.1675, 0.2377, 0.5877], ["O", "4e", 0, 0.0173, 0.25], ["O", "8f", 0.0342, 0.3575, 0.1096], ["O", "8f", 0.0966, 0.0102, 0.499], ["O", "8f", 0.1285, 0.0451, 0.7537], ["O", "8f", 0.1772, 0.4122, 0.4777], ["O", "8f", 0.2337, 0.0501, 0.1243]], "relaxed_in": "r²SCAN", "starting_structure": "a measured one from the Crystallography Open Database"}, "ground_state": {"method": "r²SCAN", "program": "dft", "energy_above_hull_meV_per_atom": 0, "magnetic_order": "none"}, "notes_on_the_results": {"notes": ["The k-mesh may be coarse for the vibrations. It wasn't refined further, since a small error in their forces would change the static permittivity by under 4%.", "Of the 3.04 that the ions add to the mean permittivity, 0.35 comes from the vibration at 50 cm⁻¹ (kinetic energy 40% Se, 32% Au and 28% O), 0.29 from that at 257 cm⁻¹ (66% O and 34% Se) and 0.25 from that at 664 cm⁻¹ (87% O and 12% Se). The lowest vibration that adds 0.1 or more is at 29 cm⁻¹ (54% Au, 27% Se and 19% O), and adds 0.15. The polar vibrations' mean frequency, weighted by what each adds and taken over inverse squares, is 89 cm⁻¹.", "The lowest optical vibration's kinetic energy is 54% Au, 27% Se and 19% O, and the highest one's 84% O and 16% Se.", "The structure's symmetry forbids piezoelectricity."]}, "run_times": {"this_property": ["r²SCAN DFPT Γ-point phonons, permittivity and Born charges with their ground state (34 atoms, 40 k-points, further k-points of its own for the field's response): 3.6 min on 16 vCPUs (AMD EPYC)."]}}